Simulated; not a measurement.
{"formula": "Sc4SiN3", "space_group": "P6_3/mmc", "property": "plasma frequency and Fermi velocity", "method": {"name": "r²SCAN", "program": "The DFT code and BoltzTraP2 26.3.1", "known_error": "In our tests on 28 metals, its plasma frequencies missed the measured ones by 13% in the median and were mostly too high, most of all in the magnets Fe and FeSn, at 1.7 and 2.6 times the measured."}, "notes": ["BoltzTraP2 interpolated the bands from 1500 irreducible k-points. The sums over the Fermi surface are at 300 K, without spin–orbit coupling. The plasma frequency is Drude's, unscreened. All electrons are taken to have one mean free path λ, which isn't calculated. Correlations that make electrons heavier are left out."], "structure": {"cell": {"a": 3.2, "c": 23.791}, "sites": [["Sc", "4e", 0, 0, 0.1595], ["Sc", "4f", "1/3", "2/3", 0.0532], ["Si", "2c", "1/3", "2/3", 0.25], ["N", "2a", 0, 0, 0], ["N", "4f", "1/3", "2/3", 0.6108]], "relaxed_in": "r²SCAN", "starting_structure": "a calculated one from the Open Quantum Materials Database"}, "values": {"plasma_frequency_eV": 3.36, "rms_fermi_velocity_1e5_m_per_s": 6.3, "resistivity_times_mean_free_path_1e-16_ohm_m2": 28.5, "lowest_plasma_frequency_eV": 1.57, "highest_plasma_frequency_eV": 3.96, "resistivity_times_mean_free_path_along_best_axis_1e-16_ohm_m2": 20.8, "resistivity_times_mean_free_path_along_worst_axis_1e-16_ohm_m2": 108}, "ground_state": {"method": "r²SCAN", "program": "dft", "energy_above_hull_meV_per_atom": 70, "magnetic_order": "none"}, "notes_on_the_results": {"notes": ["The plasma frequency is 3.96 eV in the ab plane and 1.57 along c, with a root mean square of 3.36.", "The resistivity times λ is 20.8 × 10⁻¹⁶ Ω m² in the ab plane and 108 along c, with a harmonic mean of 28.5."]}, "run_times": {"this_property": ["r²SCAN single point with band energies, 10 runs (16 atoms, 288 k-points): from 8 s (bands at 54 k-points) to 26 s (bands at 750 k-points) on 16 vCPUs (AMD EPYC), summing to 2.8 min.", "BoltzTraP2, band interpolation and Boltzmann transport, 5 runs (16 atoms, 6 bands): from 6 s (54 irreducible k-points) to 23 s (1,500 irreducible k-points) on 4 vCPUs (AMD EPYC), summing to 49 s.", "Together these used 49 vCPU-minutes."]}}